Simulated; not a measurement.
{"formula": "Ca8Ir2Pt", "space_group": "Cm", "property": "plasma frequency and Fermi velocity", "method": {"name": "r²SCAN", "program": "The DFT code and BoltzTraP2 26.3.1", "known_error": "In our tests on 28 metals, its plasma frequencies missed the measured ones by 13% in the median and were mostly too high, most of all in the magnets Fe and FeSn, at 1.7 and 2.6 times the measured."}, "notes": ["BoltzTraP2 interpolated the bands from 534 irreducible k-points. The sums over the Fermi surface are at 300 K, without spin–orbit coupling. The plasma frequency is Drude's, unscreened. All electrons are taken to have one mean free path λ, which isn't calculated. Correlations that make electrons heavier are left out."], "values": {"plasma_frequency_eV": 2.28, "rms_fermi_velocity_1e5_m_per_s": 3.03, "resistivity_times_mean_free_path_1e-16_ohm_m2": 30.4, "lowest_plasma_frequency_eV": 2.07, "highest_plasma_frequency_eV": 2.65, "resistivity_times_mean_free_path_along_best_axis_1e-16_ohm_m2": 23.8, "resistivity_times_mean_free_path_along_worst_axis_1e-16_ohm_m2": 36.2}, "structure": {"cell": {"a": 8.684, "b": 12.777, "c": 5.992, "beta": 107.79}, "sites": [["Ca", "2a", 0, 0, 0], ["Ca", "2a", 0.2744, 0, 0.5994], ["Ca", "4b", 0.1286, 0.2795, 0.7899], ["Ca", "4b", 0.3373, 0.3662, 0.3735], ["Ca", "4b", 0.4333, 0.1355, 0.1876], ["Ir", "4b", 0.1413, 0.1849, 0.3021], ["Pt", "2a", 0.6299, 0, 0.9708]], "relaxed_in": "r²SCAN", "starting_structure": "a calculated one from the Alexandria database"}, "ground_state": {"method": "r²SCAN", "program": "dft", "energy_above_hull_meV_per_atom": 77, "magnetic_order": "none"}, "notes_on_the_results": {"notes": ["The plasma frequency is 2.65 eV at 3° from c, 2.08 at 3° from the normal to the bc plane and 2.07 along b, with a root mean square of 2.28. On their own k-mesh, these sums have 0.62 states per eV and atom at the Fermi level.", "The resistivity times λ is 23.8 × 10⁻¹⁶ Ω m² at 7° from c, 34.3 at 7° from the normal to the bc plane and 36.2 along b, with a harmonic mean of 30.4."]}, "run_times": {"this_property": ["r²SCAN single point with band energies, 5 runs (11 atoms, 150 k-points): from 21 s (bands at 76 k-points) to 76 s (bands at 214 k-points) on 16 vCPUs, summing to 3.6 min.", "BoltzTraP2, band interpolation and Boltzmann transport, 3 runs (11 atoms, 6 bands): from 2 s (76 irreducible k-points) to 3 s (534 irreducible k-points) on 4 vCPUs (AMD EPYC), summing to 7 s.", "Together these used 58 vCPU-minutes."]}}